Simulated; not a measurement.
{"formula": "Sc3Zn5", "space_group": "I4/mmm", "property": "relaxed structure and formation energy", "method": {"name": "r²SCAN", "program": "dft", "known_error": "On alloys and other crystals with few anions or none in our tests, it missed measured formation enthalpies by 0.05 eV per atom and volumes by 1.5% on average. Its competing phases and elements may have used any of our builds. Put on one zero, their energies agreed within 0.13 meV per atom in nine of ten, but about one magnetic run in fifty ended in another state."}, "notes": ["A learned potential took the relaxation's first steps, and DFT finished it. No distortion of lower symmetry was looked for, except any that an order of spins or orbitals brings, so the crystal may be unstable against one.", "The hull is built from a list of measured and predicted phases of these elements, in the same method. Most of those were relaxed by a learned potential and then loosely by DFT, which in a few left the potential's cell as it was.", "In our tests the cohesive energies of 22 transition metals missed by 0.4 eV per atom on average, and a compound carries its elements' errors in proportion.", "The states at the Fermi level are averaged over about 0.1 eV.", "A label such as Sc1 counts that element's sites, in the structure's order.", "The formation energy is relative to hcp Sc (ferromagnetic in r²SCAN, unlike the real metal; the moments lower that metal by about 40 meV per Sc atom) and hcp Zn.", "Our list of phases has no other structure of this formula, so none was compared."], "structure": {"cell": {"a": 4.517, "c": 13.344}, "sites": [["Sc", "2a", 0, 0, 0], ["Sc", "4e", 0, 0, 0.2624], ["Zn", "2b", 0, 0, 0.5], ["Zn", "8g", 0, 0.5, 0.1164]], "relaxed_in": "r²SCAN", "before_relaxation": {"source": "a calculated one from the Alexandria database", "space_group": "I4/mmm", "cell": {"a": 4.551, "c": 13.501}, "sites": [["Sc", "2a", 0, 0, 0], ["Sc", "4e", 0, 0, 0.2618], ["Zn", "2b", 0, 0, 0.5], ["Zn", "8g", 0, 0.5, 0.1179]]}}, "values": {"formation_energy_eV_per_atom": -0.361, "energy_above_hull_meV_per_atom": 46, "cohesive_energy_eV_per_atom": 2.79, "band_gap_eV": 0.0, "states_at_fermi_level_per_eV_per_atom": 0.25, "unenhanced_sommerfeld_coefficient_mJ_per_K2_per_mol_of_atoms": 0.59, "density_g_per_cm3": 5.63, "volume_Å3_per_atom": 17.02, "magnetic_order": "none", "dimensions_of_bonding": 3, "is_polar": false, "nearest_neighbours_Å": {"Sc–Zn": 2.74, "Zn–Zn": 2.74}, "neighbours": {"Sc1": "12 Zn (8 at 2.74 and 4 at 3.19 Å) and 2 Sc at 3.50 Å", "Sc2": "9 Zn (4 at 2.78, 4 at 2.98 and 1 at 3.17 Å) and 5 Sc (4 at 3.21 and 1 at 3.50 Å)", "Zn1": "8 Zn at 2.74 Å and 6 Sc (2 at 3.17 and 4 at 3.19 Å)", "Zn2": "6 Sc (2 at 2.74, 2 at 2.78 and 2 at 2.98 Å) and 7 Zn (2 at 2.74, 1 at 3.11 and 4 at 3.19 Å)"}, "lowest_mixture_of_other_formulas": [{"formula": "ScZn2", "space_group": "P6/mmm", "share_of_atoms": 0.75, "formation_energy_eV_per_atom": -0.407, "structure_is_by_analogy": true}, {"formula": "ScZn", "space_group": "Pm-3m", "share_of_atoms": 0.25, "formation_energy_eV_per_atom": -0.407, "structure_is_from": "the Materials Project"}], "energy_above_that_mixture_meV_per_atom": 46}, "notes_on_the_results": {"notes": ["The relaxed crystal is itself among the listed phases, one from Alexandria.", "No lower state came from starting with parallel or opposed spins."]}, "run_times": {"relaxation_and_ground_state": ["The learned potential PET-MAD, first guess at the structure, which DFT may not use (8 atoms): 12 s on 4 vCPUs (AMD EPYC).", "r²SCAN single point, 10 runs: from 4 s (8 atoms, 243 k-points, light settings) to 18 s (16 atoms, 128 k-points, spin-polarised, light settings) on 4 vCPUs (AMD EPYC), summing to 86 s.", "r²SCAN single point, 2 runs (16 atoms, 128 k-points, spin-polarised, light settings): 8 to 13 s each on 16 vCPUs.", "r²SCAN relaxation (8 atoms, 256 k-points, 9 steps): 30 s on 4 vCPUs (Intel Xeon).", "r²SCAN single point with band energies (8 atoms, 288 k-points, bands at 172 k-points): 22 s on 4 vCPUs (Intel Xeon).", "Together these used 16 vCPU-minutes."]}}